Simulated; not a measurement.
{"formula": "K4OF2", "space_group": "Pbam", "property": "electric field gradients and quadrupole couplings", "method": {"name": "r²SCAN", "program": "dft", "known_error": "In our tests on 74 crystals, 83 quadrupole couplings of various elements lay typically 10% from the measured ones, and within 25% four times in five, though small ones can be far off."}, "notes": ["The gradients are for atoms at rest. Vzz is the tensor's principal value of largest size. A coupling is the size of eQVzz/h, for the isotope's tabulated quadrupole moment Q (Stone, IAEA, INDC(NDS)-0833, 2021). A site's number counts its element's sites in the structure's order.", "The remaining notes are on the crystal's structure and ground state.", "The gap in r²SCAN is typically 20 to 30% too narrow, by our tests."], "structure": {"cell": {"a": 6.599, "b": 11.005, "c": 3.982}, "sites": [["K", "4g", 0.1516, 0.2119, 0], ["K", "4h", 0.2416, 0.9606, 0.5], ["O", "2a", 0, 0, 0], ["F", "4h", 0.0728, 0.685, 0.5]], "relaxed_in": "r²SCAN", "starting_structure": "a calculated one from the Alexandria database"}, "values": {"sites": {"K1": {"Vzz_1e21_V_per_m2": 1.16, "asymmetry": 0.09, "Vzz_axis": "at 88° to its shortest bond (to O)", "isotope": "39K", "quadrupole_coupling_size_MHz": 1.69, "highest_NQR_line_MHz": 0.846}, "K2": {"Vzz_1e21_V_per_m2": 2.93, "asymmetry": 0.06, "Vzz_axis": "towards a neighbouring F", "isotope": "39K", "quadrupole_coupling_size_MHz": 4.27, "highest_NQR_line_MHz": 2.14}, "O": {"Vzz_1e21_V_per_m2": 2.36, "asymmetry": 0.36, "isotope": "17O", "quadrupole_coupling_size_MHz": 1.46, "highest_NQR_line_MHz": 0.428}, "F": {"Vzz_1e21_V_per_m2": -0.58, "asymmetry": 0.08}}}, "ground_state": {"method": "r²SCAN", "program": "dft", "energy_above_hull_meV_per_atom": 32, "magnetic_order": "none"}, "run_times": {"this_property": ["r²SCAN single point with electric field gradients (14 atoms, 144 k-points): 17 s on 4 vCPUs (Intel Xeon)."]}}